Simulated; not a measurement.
{"material": "amorphous SiO₂/largely crystalline HfO₂ with an oxide layer of 50% Ge and 50% Zr", "family": "dipole layers between amorphous silica and largely crystalline hafnia", "design": {"dopant": "Ge", "codopant": "Zr", "share": 50}, "added_cations_1e14_per_cm2": {"Ge": 3.63, "Zr": 3.63}, "method": "Learned potentials made this structure. NEP89 quenched the two films, and PET-MAD relaxed them, and then, with every mass set to 25 u, melted the middle of the stack at 5000 K, held it at 3200 K for 4.5 ps, cooled it to 1400 K in 9 ps and then to 100 K, and relaxed it. r²SCAN at 500 eV (PAW, Γ point, dipole correction) then relaxed it for up to 12 steps, towards 0.12 eV/Å. Atoms tagged 0 stayed where the potentials put them, and those tagged 2 moved as one body. The undoped stacks' and crystalline oxides' values were calculated beforehand in the DFT code, with the same PAW files. A threshold shift is the vacuum step of a blank, which is the same stack with a layer of HfO₂, less this stack's.", "check_against_measurements": "This method missed its check: for six elements, differences between mean shifts were 0.32 V off, where 0.25 was allowed and predicting no change gives 0.44. That supports a large change's direction, and not its size. The other quantities are unchecked. No measured shift was compared for Ge. No measured shift was compared for Zr.", "limits": "There is no silicon channel, gate metal or fixed charge, and the layer was put at the interface by hand. The potentials have no explicit long-range electrostatics. PET-MAD's energies favour large dipoles more than r²SCAN's do, so it probably exaggerates differences between layers. The slab's free faces can set its gap. The melt's height is fixed by an assumed volume for each oxide, which the added thickness mostly repeats.", "note": "This is one small glass. Its step scatters from glass to glass by 0.6 to 1.2 V, depending on the layer, so only the mean of many is a prediction. A state's shares are as the DFT code divides it among the atoms, and another division would give other shares.", "zero_of_the_shifts": "The blank only adds HfO₂ to HfO₂, which should shift nothing, yet its vacuum step lies 0.26 ± 0.05 V from that of the stack with no layer, for an unknown cause. So the zero of these shifts is unsure by about that much, and those from the blank were mostly more negative than the measured ones. This layer's mean shift is negative from the blank and positive from the stack with no layer, so the calculation doesn't show which way it moves a threshold.", "threshold_shift_of_all_cells_V": {"mean": -0.046, "standard_error": 0.062, "cells": 127, "mean_from_the_stack_with_no_layer": 0.218}, "r2SCAN": {"vacuum_step_hafnia_less_silica_eV": -1.138, "slab_gap_eV": 3.72, "highest_filled_state_shares": {"O": 0.95, "Si": 0.0, "Hf": 0.04, "Ge": 0.01, "Zr": 0.0}, "lowest_empty_state_shares": {"O": 0.38, "Si": 0.0, "Hf": 0.62, "Ge": 0.0, "Zr": 0.0}, "threshold_shift_V": -0.138, "largest_force_left_eV_per_angstrom": 0.118, "dopants": {"Ge": {"effective_coordination_number": 4.16, "oxygen_bond_angstrom": 1.77, "share_of_its_oxygens_on_Si": 0.25, "share_of_its_oxygens_on_Hf": 0.56}, "Zr": {"effective_coordination_number": 4.99, "oxygen_bond_angstrom": 2.062, "share_of_its_oxygens_on_Si": 0.5, "share_of_its_oxygens_on_Hf": 0.41}}, "Si_O_Si_bridges": 41, "oxygens_on_one_Si": 13, "O_O_bonds": 0}, "structure_from_the_learned_potentials": {"cell_angstrom": [10.5, 10.5, 29.0], "elements": "O O O O O O Si O Si Si Si O O O O O Si Si Si O O O O O O Si Si Si O O O Si O O O O Si O O O O Si O O O O Si Si O O Si Si O O Si O O O O O Si Si Si Si O O O Si O O O Si O O Hf O O Hf Hf Hf O O O Hf O O O O Hf O O O Hf O O Hf O O O O Hf O Hf O O Hf O O O O O O Hf Hf Hf O Hf Hf O O O Hf Hf O Hf O O O Hf O Hf O O O O O O O O Hf Hf O O Hf O O O Ge O O O O O Ge O O O O O O Zr Zr O Zr O Ge Zr Ge", "tags": "010001100100101110101101100111011110100001101111011100001100000110101010222211121121122122122121222111221222211122111111122211121211212121222211111111111111111111111111", "positions_angstrom": [[2.609, 7.785, 8.282], [7.45, 4.181, 11.733], [5.663, 5.964, 8.499], [4.306, 8.141, 6.334], [8.296, 1.01, 6.17], [6.119, 8.337, 12.144], [9.85, 1.801, 11.554], [8.242, 5.737, 7.494], [5.286, 4.387, 8.433], [2.876, 8.91, 14.014], [10.488, 8.053, 6.448], [6.395, 3.799, 7.423], [2.455, 3.344, 9.751], [2.153, 3.563, 5.714], [5.446, 3.812, 9.931], [0.908, 9.586, 9.732], [0.952, 5.781, 11.337], [8.825, 5.439, 6.008], [1.233, 8.062, 9.18], [3.838, 4.085, 7.771], [4.463, 1.416, 9.692], [2.42, 5.306, 11.775], [0.274, 1.742, 6.004], [4.93, 4.061, 12.607], [6.947, 8.323, 14.683], [6.728, 1.001, 6.501], [0.624, 3.317, 6.248], [1.765, 0.817, 12.736], [7.585, 7.127, 9.852], [0.242, 0.599, 12.122], [6.477, 1.127, 8.129], [5.583, 0.366, 9.237], [10.415, 5.782, 12.556], [6.42, 10.418, 10.544], [6.002, 1.721, 12.349], [6.797, 8.0, 7.518], [0.91, 3.563, 9.38], [1.538, 8.068, 5.93], [9.853, 0.628, 8.198], [2.889, 5.972, 6.258], [6.051, 10.086, 6.077], [5.61, 8.046, 13.711], [2.097, 1.065, 8.792], [4.785, 4.361, 5.354], [2.588, 1.515, 11.508], [0.29, 4.762, 10.192], [2.974, 1.825, 9.993], [0.624, 0.558, 9.177], [9.567, 6.902, 5.71], [0.162, 2.064, 10.022], [7.121, 0.671, 11.828], [6.902, 7.136, 11.361], [9.976, 4.324, 5.678], [4.895, 9.647, 8.398], [7.15, 6.618, 8.311], [6.222, 2.207, 5.517], [2.395, 9.848, 12.787], [1.117, 7.17, 10.488], [7.487, 4.775, 5.245], [0.604, 3.731, 7.802], [3.409, 4.463, 6.237], [5.507, 8.925, 7.08], [6.265, 3.812, 5.803], [5.924, 4.474, 11.332], [7.719, 10.475, 13.143], [0.049, 7.833, 8.1], [9.752, 3.574, 15.224], [2.859, 7.511, 6.698], [8.05, 6.77, 12.511], [9.984, 9.557, 6.099], [9.98, 3.076, 12.443], [9.77, 0.587, 6.591], [8.795, 3.508, 21.741], [1.802, 8.76, 21.748], [7.045, 10.173, 22.227], [3.545, 1.114, 23.755], [10.404, 4.752, 20.084], [1.561, 7.974, 19.708], [1.826, 3.871, 19.271], [5.297, 2.26, 23.329], [9.515, 8.648, 14.569], [4.726, 2.493, 14.886], [3.551, 8.805, 23.706], [1.545, 0.645, 19.085], [5.832, 9.613, 19.07], [1.798, 6.038, 21.939], [7.048, 6.364, 23.751], [9.935, 0.674, 15.288], [7.047, 4.923, 22.225], [1.798, 3.51, 21.744], [0.422, 7.188, 16.313], [5.3, 3.506, 21.742], [3.546, 10.172, 22.23], [8.17, 0.501, 19.593], [8.797, 8.757, 21.745], [8.158, 4.114, 16.392], [0.048, 6.364, 23.753], [5.296, 0.786, 21.941], [7.047, 1.115, 23.751], [0.168, 9.92, 20.121], [0.713, 2.253, 15.698], [2.547, 7.377, 13.67], [8.796, 2.261, 23.326], [3.548, 3.555, 23.7], [10.13, 7.477, 19.507], [1.799, 7.509, 23.331], [1.798, 0.787, 21.94], [0.046, 1.115, 23.753], [3.549, 6.362, 23.751], [6.068, 2.246, 19.508], [7.58, 7.616, 19.651], [3.605, 4.702, 20.23], [0.047, 10.174, 22.229], [3.548, 4.923, 22.225], [8.87, 9.198, 19.194], [9.011, 9.411, 17.249], [5.35, 4.088, 19.243], [5.586, 7.873, 19.809], [7.195, 4.758, 20.088], [4.508, 1.102, 17.289], [5.46, 6.178, 18.608], [5.298, 7.51, 23.327], [1.797, 2.26, 23.329], [0.046, 8.806, 23.704], [4.754, 0.815, 19.188], [3.272, 10.192, 20.101], [8.733, 2.958, 17.92], [8.797, 0.784, 21.938], [1.575, 5.637, 16.449], [5.296, 8.758, 21.742], [8.802, 2.362, 19.732], [6.206, 3.593, 17.105], [5.298, 6.035, 21.936], [1.146, 3.75, 17.304], [7.045, 8.806, 23.701], [1.543, 9.12, 18.156], [7.047, 3.557, 23.703], [6.947, 1.094, 15.909], [0.044, 3.557, 23.7], [0.047, 4.925, 22.226], [8.798, 7.51, 23.33], [8.798, 6.036, 21.939], [3.586, 7.519, 19.511], [8.831, 5.903, 19.424], [2.109, 9.444, 15.3], [3.281, 6.694, 16.603], [5.15, 6.53, 13.904], [5.841, 2.896, 13.628], [2.202, 4.695, 14.815], [1.742, 1.718, 14.063], [8.555, 5.645, 17.554], [4.501, 9.124, 14.132], [2.96, 2.116, 19.313], [5.583, 2.091, 16.378], [7.279, 3.544, 14.363], [5.706, 6.058, 11.212], [1.814, 6.014, 18.672], [8.504, 5.796, 14.867], [3.7, 4.354, 17.926], [1.099, 0.932, 17.192], [0.467, 9.166, 16.317], [8.885, 4.574, 13.164], [0.29, 2.147, 19.681], [8.204, 10.314, 15.107], [8.395, 1.373, 11.071], [3.676, 6.164, 18.212], [3.355, 5.588, 13.504], [8.41, 7.381, 14.212]]}, "structure_after_r2SCAN": {"cell_angstrom": [10.5, 10.5, 29.0], "elements": "O O O O O O Si O Si Si Si O O O O O Si Si Si O O O O O O Si Si Si O O O Si O O O O Si O O O O Si O O O O Si Si O O Si Si O O Si O O O O O Si Si Si Si O O O Si O O O Si O O Hf O O Hf Hf Hf O O O Hf O O O O Hf O O O Hf O O Hf O O O O Hf O Hf O O Hf O O O O O O Hf Hf Hf O Hf Hf O O O Hf Hf O Hf O O O Hf O Hf O O O O O O O O Hf Hf O O Hf O O O Ge O O O O O Ge O O O O O O Zr Zr O Zr O Ge Zr Ge", "tags": "010001100100101110101101100111011110100001101111011100001100000110101010222211121121122122122121222111221222211122111111122211121211212121222211111111111111111111111111", "positions_angstrom": [[2.609, 7.785, 8.282], [7.461, 4.088, 11.668], [5.663, 5.964, 8.499], [4.306, 8.141, 6.334], [8.296, 1.01, 6.17], [6.104, 8.245, 12.134], [9.883, 1.699, 11.52], [8.242, 5.737, 7.494], [5.286, 4.387, 8.433], [2.922, 8.813, 13.907], [10.488, 8.053, 6.448], [6.395, 3.799, 7.423], [2.465, 3.326, 9.728], [2.153, 3.563, 5.714], [5.442, 3.76, 9.899], [0.947, 9.583, 9.702], [0.959, 5.749, 11.321], [8.825, 5.439, 6.008], [1.237, 8.049, 9.179], [3.838, 4.085, 7.771], [4.474, 1.388, 9.694], [2.433, 5.251, 11.715], [0.274, 1.742, 6.004], [4.92, 3.977, 12.532], [6.982, 8.157, 14.646], [6.728, 1.001, 6.501], [0.624, 3.317, 6.248], [1.799, 0.697, 12.647], [7.596, 7.109, 9.834], [0.271, 0.474, 12.044], [6.477, 1.127, 8.129], [5.593, 0.348, 9.226], [10.422, 5.717, 12.543], [6.453, 10.325, 10.481], [6.01, 1.627, 12.243], [6.797, 8.0, 7.518], [0.917, 3.541, 9.376], [1.538, 8.068, 5.93], [9.853, 0.628, 8.198], [2.889, 5.972, 6.258], [6.051, 10.086, 6.077], [5.627, 7.908, 13.694], [2.108, 1.068, 8.718], [4.785, 4.361, 5.354], [2.572, 1.476, 11.445], [0.281, 4.735, 10.181], [2.979, 1.804, 9.941], [0.65, 0.547, 9.144], [9.567, 6.902, 5.71], [0.189, 2.03, 10.001], [7.14, 0.57, 11.766], [6.904, 7.078, 11.33], [9.976, 4.324, 5.678], [4.895, 9.647, 8.398], [7.15, 6.618, 8.311], [6.222, 2.207, 5.517], [2.511, 9.764, 12.66], [1.104, 7.149, 10.483], [7.487, 4.775, 5.245], [0.604, 3.731, 7.802], [3.409, 4.463, 6.237], [5.507, 8.925, 7.08], [6.265, 3.812, 5.803], [5.937, 4.411, 11.292], [7.684, 10.334, 13.068], [0.049, 7.833, 8.1], [9.684, 3.424, 15.078], [2.859, 7.511, 6.698], [8.066, 6.684, 12.433], [9.984, 9.557, 6.099], [10.039, 2.972, 12.404], [9.77, 0.587, 6.591], [8.681, 3.163, 21.512], [1.688, 8.414, 21.518], [6.932, 9.828, 21.997], [3.432, 0.768, 23.526], [10.313, 4.445, 19.872], [1.475, 7.682, 19.474], [1.717, 3.573, 19.07], [5.183, 1.915, 23.1], [9.542, 8.547, 14.378], [4.637, 2.342, 14.731], [3.437, 8.46, 23.477], [1.417, 0.355, 18.908], [5.695, 9.302, 18.816], [1.684, 5.692, 21.709], [6.934, 6.019, 23.521], [9.849, 0.523, 15.134], [6.933, 4.578, 21.996], [1.684, 3.165, 21.514], [0.34, 7.023, 16.106], [5.186, 3.161, 21.513], [3.433, 9.827, 22.0], [8.042, 0.166, 19.379], [8.683, 8.412, 21.515], [8.067, 3.877, 16.242], [-0.065, 6.019, 23.523], [5.182, 0.441, 21.711], [6.934, 0.77, 23.522], [0.043, 9.601, 19.906], [0.622, 2.056, 15.564], [2.582, 7.292, 13.532], [8.682, 1.916, 23.097], [3.435, 3.21, 23.471], [10.04, 7.173, 19.281], [1.686, 7.164, 23.101], [1.684, 0.442, 21.71], [-0.067, 0.77, 23.524], [3.435, 6.017, 23.522], [5.953, 1.922, 19.274], [7.462, 7.315, 19.417], [3.495, 4.408, 20.001], [-0.067, 9.829, 22.0], [3.434, 4.578, 21.995], [8.769, 8.883, 18.964], [8.928, 9.192, 17.033], [5.255, 3.786, 19.028], [5.464, 7.57, 19.563], [7.092, 4.433, 19.867], [4.4, 0.836, 17.074], [5.359, 5.859, 18.372], [5.184, 7.164, 23.097], [1.684, 1.915, 23.099], [-0.067, 8.46, 23.475], [4.63, 0.506, 18.969], [3.156, 9.858, 19.884], [8.624, 2.651, 17.711], [8.683, 0.439, 21.709], [1.384, 5.405, 16.263], [5.182, 8.413, 21.512], [8.655, 2.037, 19.518], [6.09, 3.368, 16.971], [5.184, 5.69, 21.707], [1.012, 3.495, 17.126], [6.931, 8.461, 23.472], [1.447, 8.863, 17.955], [6.934, 3.212, 23.473], [6.874, 0.972, 15.753], [-0.07, 3.212, 23.47], [-0.067, 4.58, 21.996], [8.684, 7.164, 23.1], [8.684, 5.691, 21.709], [3.48, 7.204, 19.246], [8.74, 5.614, 19.26], [2.099, 9.323, 15.166], [3.164, 6.377, 16.36], [5.163, 6.395, 13.882], [5.796, 2.772, 13.522], [2.052, 4.536, 14.618], [1.743, 1.55, 13.997], [8.519, 5.384, 17.392], [4.535, 8.999, 14.134], [2.844, 1.804, 19.112], [5.459, 1.884, 16.219], [7.216, 3.442, 14.26], [5.725, 5.989, 11.168], [1.705, 5.716, 18.443], [8.501, 5.661, 14.77], [3.58, 4.023, 17.707], [0.999, 0.682, 17.021], [0.425, 9.005, 16.107], [8.905, 4.454, 13.092], [0.138, 1.83, 19.487], [8.128, 10.139, 15.037], [8.427, 1.282, 11.044], [3.578, 5.829, 17.963], [3.339, 5.479, 13.469], [8.458, 7.245, 14.115]]}, "run_times": ["melt and quench of 2 cells with the learned potential PET-MAD, 64 runs (168 atoms): 2,109 to 6,136 s each on 4 vCPUs (AMD EPYC, Intel Xeon).", "r²SCAN relaxation, 128 runs (168 atoms): 109 to 1,569 s each on 16 vCPUs (AMD EPYC, Intel Xeon).", "HSE06 single point, 4 runs (168 atoms): 424 to 1,477 s each on 16 vCPUs (AMD EPYC, Intel Xeon)."]}